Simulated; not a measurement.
{"formula": "PdAgAu", "space_group": "I4mm", "property": "Bader charges", "method": {"name": "r²SCAN, with Bader's analysis of the density", "program": "our DFT code", "known_error": "In our tests on over 100 crystals, our DFT code's and VASP's mean charges of an element differed by 0.01 e in the median, and by about 0.3 e at most, in perchlorates, where our DFT code's match a calculation with all the electrons."}, "notes": ["A Bader charge is not an oxidation state: in a salt it's usually smaller, and in an alloy it also counts how the atoms share the space.", "Our own script averages the atoms' charges, and gives any maximum of the density on a bond between two like atoms of a non-metal or metalloid to those atoms.", "Electrons between the atoms, as in an electride, count as an atom's unless the density has a maximum there.", "The values leave out spin–orbit coupling."], "caution": "The crystal's structure or ground state is in some doubt; see the notes after the results.", "values": {"mean_charges_e": {"Pd": -0.05, "Ag": 0.18, "Au": -0.13}, "mean_basin_volumes_Å3": {"Pd": 15.9, "Ag": 15.6, "Au": 17.9}}, "structure": {"cell": {"a": 2.869, "c": 12.008}, "sites": [["Pd", "2a", 0, 0, 0], ["Ag", "2a", 0, 0, 0.3368], ["Au", "2a", 0, 0, 0.6637]], "relaxed_in": "r²SCAN", "starting_structure": "a calculated one from the Alexandria database"}, "ground_state": {"method": "r²SCAN", "program": "our DFT code", "energy_above_hull_meV_per_atom": 22, "magnetic_order": "none"}, "notes_on_the_results": {"notes": ["The remaining notes are on the crystal's structure and ground state.", "Another structure of this formula, one built by analogy with a form of LiPdAu, in space group C2, lies 22 meV per atom below the crystal."]}, "run_times": {"this_property": ["Our DFT code, r²SCAN single point with Bader charges (3 atoms, 4,096 k-points): 20 s on 4 vCPUs (AMD EPYC)."]}}